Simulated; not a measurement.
{"formula": "Ca2Au3Sb", "space_group": "Fmmm", "property": "plasma frequency and Fermi velocity", "method": {"name": "r²SCAN", "program": "The DFT code and BoltzTraP2 26.3.1", "known_error": "In our tests on 28 metals, its plasma frequencies missed the measured ones by 13% in the median and were mostly too high, most of all in the magnets Fe and FeSn, at 1.7 and 2.6 times the measured."}, "notes": ["BoltzTraP2 interpolated the bands from 129 irreducible k-points. The sums over the Fermi surface are at 300 K, without spin–orbit coupling. The plasma frequency is Drude's, unscreened. All electrons are taken to have one mean free path λ, which isn't calculated. Correlations that make electrons heavier are left out."], "values": {"plasma_frequency_eV": 3.42, "rms_fermi_velocity_1e5_m_per_s": 5.59, "resistivity_times_mean_free_path_1e-16_ohm_m2": 26.5, "lowest_plasma_frequency_eV": 1.21, "highest_plasma_frequency_eV": 4.14, "resistivity_times_mean_free_path_along_best_axis_1e-16_ohm_m2": 17.2, "resistivity_times_mean_free_path_along_worst_axis_1e-16_ohm_m2": 163}, "structure": {"cell": {"a": 7.612, "b": 9.443, "c": 16.135}, "sites": [["Ca", "8f", 0.25, 0.25, 0.25], ["Ca", "8g", 0.2332, 0, 0], ["Au", "8i", 0, 0, 0.1683], ["Au", "16m", 0, 0.248, 0.0841], ["Sb", "8i", 0, 0, 0.3368]], "relaxed_in": "r²SCAN", "starting_structure": "a calculated one from the Alexandria database"}, "ground_state": {"method": "r²SCAN", "program": "dft", "energy_above_hull_meV_per_atom": 40, "magnetic_order": "none"}, "notes_on_the_results": {"notes": ["The plasma frequency is 4.14 eV along c, 4.06 along b and 1.21 along a, with a root mean square of 3.42. On their own k-mesh, these sums have 0.35 states per eV and atom at the Fermi level.", "The resistivity times λ is 17.2 × 10⁻¹⁶ Ω m² along c, 20.4 along b and 163 along a, with a harmonic mean of 26.5."]}, "run_times": {"this_property": ["r²SCAN single point with band energies, 3 runs (12 atoms, 189 k-points): from 14 s (bands at 56 k-points) to 38 s (bands at 320 k-points) on 16 vCPUs (AMD EPYC), summing to 74 s.", "BoltzTraP2, band interpolation and Boltzmann transport, 2 runs (12 atoms, 4 bands): 6 s (56 irreducible k-points) and 8 s (129 irreducible k-points) on 4 vCPUs (Intel Xeon).", "Together these used 21 vCPU-minutes."]}}